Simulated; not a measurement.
{"series": "infrared bands: recombinative desorption, as the site changes (reaction: Br* + H* → HBr(g); crystal: Si; face: (001)-2×1; cover of the other sites: H; site's atoms: Ge and Ge)", "what_changes": "the site", "about": "These values are gathered from the members' own records, and the series may have further members that aren't given here. A pair of members is compared in the methods that have both. The methods disagree on it if two put it in opposite orders, each by more than any stated margin, and it's otherwise too close to tell if one is within that margin. Signs are counted likewise. A percentage is null where the mean size is within the margin. Agreement between methods doesn't show that they're right.", "quantities": [{"quantity": "the harmonic wavenumber of the mean A–H stretch of AH, before the step, in cm⁻¹", "methods_and_checks": ["Plane-wave PAW DFT on slabs in VASP 6.6.1, with each method's force constants at its own minimum, for the atoms around the named group alone. In the quantity's name, M stands for an added group's central atom, A for one of the face's own atoms other than C, N, O or a chalcogen, and Hal for a halogen. A mean is over r²SCAN+rVV10's modes of that motion, by our code's assignment, whatever their phase or intensity, so neither it nor a highest mode need be where a member's band peaks. The other methods' modes are matched to those. Anharmonicity, which these values lack, lowers a stretch of H by about 4%, or more if it's hydrogen-bonded. Against 31 measured bands of groups on semiconductors, r²SCAN+rVV10's wavenumbers (with anharmonicity for stretches of H, and otherwise harmonic) are a median 0.6% off, or 12 cm⁻¹, with 12 too high. 30 are within 6%, and the worst is 7% off. Of 23 differences of 20 cm⁻¹ or more between like bands, 23 have the right sign, and their median error is 30%. That passed our marks, which were a median of 2.5%, nine in ten within 6%, four signs in five, and differences to 50%."], "members": [{"member": "at neighbouring atoms of two dimers in one row (Ge–Br and Ge–H)", "note": "Here it's the mean Ge–H stretch of GeH on three Si.", "r²SCAN+rVV10": 2089.0, "rev-vdW-DF2": 2000.0, "PBEsol": 2028.0}, {"member": "at the two atoms of one dimer (Ge–Br and Ge–H)", "note": "Here it's the mean Ge–H stretch of GeH on Ge and two Si.", "r²SCAN+rVV10": 2087.0, "rev-vdW-DF2": 1995.0, "PBEsol": 2025.0}], "agreement": {"margin": 10.0, "all methods": {"on_each_member's_sign": {"agree": 2, "disagree": 0}, "on_each_pair's_order": {"agree": 0, "disagree": 0, "too_close_to_tell": 1}}, "rev-vdW-DF2 against r²SCAN+rVV10": {"on_each_member's_sign": {"agree": 2, "disagree": 0}, "on_each_pair's_order": {"agree": 0, "disagree": 0, "too_close_to_tell": 1}, "mean_difference": -90.5, "mean_absolute_difference_as_percent_of_the_mean_size": 4.3, "mean_absolute_difference_in_changes_between_members_as_percent_of_their_mean_size": null}, "PBEsol against r²SCAN+rVV10": {"on_each_member's_sign": {"agree": 2, "disagree": 0}, "on_each_pair's_order": {"agree": 0, "disagree": 0, "too_close_to_tell": 1}, "mean_difference": -61.5, "mean_absolute_difference_as_percent_of_the_mean_size": 2.9, "mean_absolute_difference_in_changes_between_members_as_percent_of_their_mean_size": null}}}]}